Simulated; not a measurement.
{"formula": "Cs4Mg3H10", "space_group": "Cmce", "property": "point defect", "of": {"defect": "Cs vacancy", "site": ["Cs", "8f", 0, 0.0464, 0.3609]}, "method": {"name": "HSE06 supercell at one k-point, with the atoms held where r²SCAN left them after a search in PBEsol, and corrected for its size", "program": "VASP 6.6.1, with our DFT code for the band gap and the permittivities, and pydefect 0.10.1 for the correction"}, "notes": ["Charges from +1 to −1 were calculated, in a supercell of 102 atoms whose images lie 11.9 Å apart. There, at one mean-value k-point, away from Γ, VASP relaxed nine defect structures with PBEsol, and then, with r²SCAN, the best at each charge that the defect held. A relaxation stops, often at its first step in the second functional, once it is predicted to gain under 4 meV more in the first or 8 meV in the second, and that gain is counted. One that runs out of steps may have up to 50 meV left. The size correction (after Kumagai and Oba) uses a static permittivity of 7.1 to 9.8 by axis. Of two sites it is on the one that is lowest at a charge of −1, by 0.02 eV in PBEsol. Its other charges were started only there, and on another site its levels may differ.", "Only the nearest neighbours are listed, so longer bonds may be left out.", "The remaining notes are on the crystal's structure and ground state.", "The measured crystal that matches it was made under high pressure, and may be only metastable at normal pressure.", "The gap in r²SCAN is typically 20 to 30% too narrow, by our tests."], "caution": "Some of these results are doubtful; see the notes after them.", "values": {"host_band_gap_eV": 4.27, "stable_charges": [1, -1], "transition_levels": [{"charges": "+1/-1", "above_valence_band_eV": 1.9, "below_conduction_band_eV": 2.37}]}, "structure": {"cell": {"a": 6.236, "b": 14.729, "c": 13.708}, "sites": [["Cs", "8f", 0, 0.0464, 0.3609], ["Cs", "8f", 0, 0.2459, 0.1056], ["Mg", "4a", 0, 0, 0], ["Mg", "8f", 0, 0.1168, 0.8441], ["H", "8e", 0.25, 0.3918, 0.25], ["H", "8f", 0, 0.0235, 0.1416], ["H", "8f", 0, 0.2553, 0.3535], ["H", "16g", 0.2056, 0.0945, 0.9603]], "relaxed_in": "r²SCAN", "starting_structure": "a measured one, of the deuterated compound, from the Crystallography Open Database"}, "ground_state": {"method": "r²SCAN", "program": "our DFT code", "energy_above_hull_meV_per_atom": 0, "magnetic_order": "none"}, "notes_on_the_results": {"notes": ["VASP then ran HSE06 on four of the defect's structures and on the perfect cell, with the atoms held. Those are the states that were stable in r²SCAN or might become so, and the hybrid hasn't tested any other charge. The valence-band top is the perfect cell's highest level, moved by r²SCAN's step from its k-point to the true top, and the gap of 4.3 eV is HSE06's by our DFT code.", "As the Fermi level rises through the gap, the defect's charge goes from +1 to −1. (+1/−1) lies 1.90 eV above the valence-band top and 2.37 eV below the conduction-band bottom. It takes more than one electron at once (negative U), and there the charge 0 lies 0.84 eV higher.", "Counting from the valence-band top, the study from r²SCAN's energies, in the same gap, has (+1/−1) at 1.90 eV.", "At a charge of −1, its 10 nearest H (at first 3.02 to 3.15 Å away) move about 0.1 Å outwards. At a charge of +1, one H atom nearby moves 3.2 Å, into the empty site, and then has 1 H at 0.74 Å, while 2 other H atoms move 2.0 to 2.9 Å towards the site.", "HSE06 often makes so wide a gap too narrow, by a few tenths of an eV or, in the widest, by over 2 eV, so levels may lie further from one edge or both than is given, and one just inside the true gap may be missed."], "on_the_method": {"known_error": "This sort of defect wasn't checked systematically, but donors' levels deeper than 0.1 eV were 0.3 eV from measured ones on average, and anion vacancies' 0.5 eV."}}, "run_times": {"this_property": ["Our DFT code, r²SCAN single point (34 atoms, 16 k-points): 19 s on 4 vCPUs (Intel Xeon).", "Our DFT code, HSE06 single point with band energies (34 atoms, 12 k-points, bands at 2 k-points): 2.5 min on 16 vCPUs (AMD EPYC).", "Our DFT code, r²SCAN single point with band energies (34 atoms, 40 k-points, bands at 4 k-points): 7 s on 16 vCPUs (AMD EPYC).", "Our DFT code, r²SCAN DFPT Γ-point phonons, permittivity and Born charges with their ground state (34 atoms, 16 k-points, further k-points of its own for the field's response): 74 s on 16 vCPUs (AMD EPYC).", "pydefect, finite-size charge corrections, 31 runs: 2 to 4 s each on 4 vCPUs (AMD EPYC), summing to 73 s.", "Its runs, timed or not, include those on the perfect crystal, and the semilocal search for the defect's structures."]}}